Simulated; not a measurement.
{"property": "core-level binding energies and their shifts (XPS)", "surface": "bare α-Al₂O₃(0001)", "species": "HNMe2 (dimethylamine), adsorbed whole. Its N is bonded to 1 Al of the surface.", "structure_from": "r²SCAN+rVV10 in our DFT code relaxed it, after a search with a learned potential. It's the lowest structure found in which the adsorbate stays whole, and its reactions, which may lead lower, weren't searched for. In that functional it lies at -2.20 eV from the clean slab and the free adsorbate.", "series": ["Core levels after adsorption of ammonia and the methylamines on bare α-Al₂O₃(0001), changing the number of methyl groups", "Core levels after adsorption of the secondary amines on bare α-Al₂O₃(0001), changing the alkyl groups", "Core levels after adsorption of HNMe2 on bare oxides, changing the oxide", "Core levels after adsorption of HNMe2 on bare Al₂O₃, changing its form and face", "Core levels after adsorption of HNMe2 on α-Al₂O₃(0001), changing how the surface is ended"], "slab": "The slab was cut from the bulk crystal, with 4 Al–O₃–Al layers, of which the lowest is held. Its back is bare and relaxed. Here its cell has 56 Al, 84 O, 2 C, N and 7 H in all, on 1.37 nm², which makes 0.73 of the added species per nm².", "definition": "A binding energy is the energy that takes one electron out of that atom's core shell, with the other electrons relaxed and the nuclei held, as in the main line of an X-ray photoelectron spectrum (XPS). It counts from the clean face's vacuum level, with the substrate's own lines held where they are on the clean face, as spectra are aligned in practice. A measured spectrum counts from the sample's Fermi level, and so lies several eV lower, so it's the distances between the lines here, the substrate's included, that compare with one. A shift is this line less the other, so that a positive one is a higher binding energy. Its initial-state part is the change in the depth of the shell's Kohn–Sham level without a hole, and its final-state part is the rest, which is negative where the hole is better screened. Satellites, multiplets and vibrations are left out.", "method": "Plane-wave PAW DFT in VASP 6.6.1, in r²SCAN, HSE06 and PBEsol, all on that one structure, with a cutoff of 450 eV, real-space projectors, Gaussian smearing of 0.05 eV, the Γ point, and the Coulomb kernel cut off across the vacuum. The PAW files are Al_GW, O, C, N_GW and H. Each energy is the difference of two self-consistent total energies, with and without the hole (ΔSCF). The hole is spherical and has no spin, and the rest of the core is frozen. The runs have no spin. The electron leaves the slab. Our own classical correction turns the thin slab, with a hole in every cell, into a thick solid with one hole. It treats the hole as a charge in a layered dielectric (after Komsa and Pasquarello, Phys. Rev. Lett. 110, 095505, 2013), whose permittivity is the slab's own answer to a field in r²SCAN. With a hole the bands' fillings are held, with few or no empty bands, so VASP's warnings of too few bands and of their order are expected. The energy is minimised until a step gains under 3 meV, or for at most 16 steps (twice, if those still gain over 30), in PBEsol from the ground state's orbitals, and then in each other functional from the last one's. That aims at the state which grows out of the ground state, though where the hole pulls an empty level down, electrons can drift into it. Charges are Bader's, from critic2, and count the hole's own. They're only a rough guide to a shift, since a hole makes its atom's basin swell, and the border between two atoms of one element moves easily. So a species' gain of Bader electrons overstates what the hole draws from the slab, most of all where its atom is bonded to the surface. A bond here is a distance within about 0.4 Å of the sum of two covalent radii.", "scale": "The calculation gives only differences, so each functional is made to match one measured line of each element, which no shift depends on: N 1s at 405.52 eV in NH3 gas (as given by Jana and Herbert, 2023); C 1s at 290.84 eV in CH4 gas (as given by Wang and Chong, 2025); Al 2p3/2 at 72.7 eV from the Fermi level in aluminium (as given by Preobrajenski et al., 2021), with HSE06 made to match r²SCAN on AlCl3 gas instead; O 1s at 539.9 eV in H2O gas (as given by Ozaki et al., 2016). ", "known_errors": "Our lab check was on OH, water and small molecules on oxides, half of them on TiO₂. r²SCAN missed 14 measured shifts between two lines of one element in one sample by 0.30 eV on average, or 11% of their mean size (HSE06 by 0.31 eV and PBEsol by 0.29 eV), and by 1.1 at most, and had the right sign in 14 of the 14 of 0.2 eV or more. It missed 4 distances between lines of unlike elements by 0.34 eV on average, or 0.16% (HSE06 by 0.26 eV and PBEsol by 0.53 eV), and by 0.5 at most. That met our own marks. The scale of Al is set in a metallic crystal, and carries over to other materials less well. On such scales r²SCAN's binding energies of gases were off from measurements by -0.1 to +0.1 eV for Sn, -1.2 to -0.3 eV for Ti, -1.1 to -0.3 eV for Cr, +0.3 to +0.4 eV for Fe and +0.2 to +0.9 eV for Co (at most 0.3%), and no other element was tested. A distance between such a line and another element's has that error too, and shifts between like compounds should be surer. On the molecules by which we chose the PAW files, r²SCAN's shifts differed on average from those of all-electron PySCF, whose whole core relaxes, by 0.04 eV for N (1%; 8 molecules; 0.02 eV in the final-state part alone), 0.05 eV for C (1%; 10 molecules; 0.03 eV in the final-state part alone), 0.15 eV for Al (6%; 6 molecules; 0.09 eV in the final-state part alone) and 0.03 eV for O (2%; 8 molecules; 0.05 eV in the final-state part alone). In tests on a few insulators and semiconductors, a line moved by 0.03 eV on average and 0.16 at most with the holes twice as far apart, at the same coverage (21 holes, in PBEsol); by 0.03 eV on average and 0.10 at most with a thicker slab (9 holes, in PBEsol); by 0.01 eV on average and 0.08 at most with a finer k-mesh (15 holes, in PBEsol); by 0.03 eV on average and 0.13 at most with a cutoff of 600 eV and exact projectors (9 holes, in r²SCAN). Between our thin slabs of one compound, the distance of the substrate's own lines from each other varies by up to about 0.4 eV (0.7 in SrTiO₃). No shift of a surface species from a free molecule was checked against measurements, and such a one also has the error of the face's vacuum level. The lines are for this coverage, and include the field of the species in the other cells. In three PBEsol tests outside metals, a quarter of the coverage moved a line by 0.14 to 0.37 eV, or 14 to 27% of the species' change to the vacuum level. A line also depends on its structure: bonds 0.02 Å shorter moved one molecule's Hf 4f by 0.22 eV.", "substrate": {"about": "Its own lines are of a hole on one atom near the clean slab's middle, which is only 3 Å under its outermost atoms, moved by their initial-state shifts to the mean of that element's atoms there.", "binding_energy_eV": {"Al 2p3/2": {"r²SCAN": 78.69, "HSE06": 78.57, "PBEsol": 78.47}, "O 1s": {"r²SCAN": 535.34, "HSE06": 535.24, "PBEsol": 535.46}}, "electronic_permittivity_in_the_slab's_middle_in_r²SCAN": 3.2, "change_of_the_vacuum_level_from_the_clean_face's_in_r²SCAN_eV": -0.73}, "lines": [{"line": "N 1s", "atom": "N1", "which_is": "N in HNMe2, bonded to H and 2 C, and to Al of the surface", "atoms_like_it_with_itself": 1, "bond_lengths_ang": {"H": [1.02], "C": [1.48, 1.48], "surface Al": [1.96]}, "height_over_the_clean_face's_outermost_heavy_atom_ang": 2.3, "binding_energy_eV": {"r²SCAN": 406.33, "HSE06": 406.39, "PBEsol": 406.41}, "shifts": [{"from": "free HNMe2's N bonded to H and 2 C", "eV": {"r²SCAN": 1.47, "HSE06": 1.51, "PBEsol": 1.44}, "initial-state_part_in_r²SCAN_eV": 2.56, "final-state_part_in_r²SCAN_eV": -1.09}], "in_r²SCAN": {"bader_charge_without_and_with_the_hole_e": [-1.29, -1.25], "species'_gain_of_bader_electrons_with_the_hole": 0.11, "correction_for_the_hole's_images_already_included_eV": 2.55}}, {"line": "C 1s", "atom": "C2", "which_is": "C in HNMe2, bonded to 3 H and N", "atoms_like_it_with_itself": 2, "bond_lengths_ang": {"H": [1.09, 1.09, 1.09], "N": [1.48]}, "height_over_the_clean_face's_outermost_heavy_atom_ang": 2.8, "binding_energy_eV": {"r²SCAN": 291.72, "HSE06": 291.75, "PBEsol": 291.67}, "shifts": [{"from": "free HNMe2's C bonded to 3 H and N", "eV": {"r²SCAN": 0.32, "HSE06": 0.33, "PBEsol": 0.26}, "initial-state_part_in_r²SCAN_eV": 1.27, "final-state_part_in_r²SCAN_eV": -0.95}], "in_r²SCAN": {"bader_charge_without_and_with_the_hole_e": [0.28, -0.81], "species'_gain_of_bader_electrons_with_the_hole": 0.08, "correction_for_the_hole's_images_already_included_eV": 2.6}}, {"line": "Al 2p3/2", "atom": "Al3", "which_is": "surface Al bonded to 3 O, and to N of the species", "atoms_like_it_with_itself": 1, "bond_lengths_ang": {"O": [1.72, 1.72, 1.72], "species N": [1.96]}, "height_over_the_clean_face's_outermost_heavy_atom_ang": 0.3, "binding_energy_eV": {"r²SCAN": 78.19, "HSE06": 78.12, "PBEsol": 78.1}, "shifts": [{"from": "the substrate's own line", "eV": {"r²SCAN": -0.51, "HSE06": -0.45, "PBEsol": -0.38}, "initial-state_part_in_r²SCAN_eV": -0.86, "final-state_part_in_r²SCAN_eV": 0.35}], "in_r²SCAN": {"bader_charge_without_and_with_the_hole_e": [2.46, 2.94], "correction_for_the_hole's_images_already_included_eV": 2.26}}], "agreement_of_the_functionals": {"shifts_whose_sign_they_agree_on": 3, "shifts_whose_sign_they_disagree_on": 0, "their_mean_span": "0.09 eV, or 11% of the shifts' mean size"}, "clean_face's_top_atoms'_binding_energies_in_r²SCAN_eV": ["Al bonded to 3 O, 0.0 Å deep: 79.04", "Al bonded to 6 O, 1.0 Å deep: 78.19", "Al bonded to 6 O, 1.3 Å deep: 78.65"], "structure": {"about": "In Å, with z along the outward normal. The atoms with lines are numbered, and the rest of the species and the slab's nearest atoms follow.", "cell_ang": [[12.576, 0.0, 0.0], [-6.288, 10.891, 0.0], [0.0, 0.0, 21.0]], "atoms": ["N1 0.00 0.00 0.00", "C2 1.09 0.85 0.52", "Al3 0.01 -0.01 -1.96", "C -1.33 0.42 0.51", "H -2.09 -0.23 0.08", "H -1.35 0.39 1.60", "H -1.52 1.43 0.16", "H 0.17 -0.96 0.29", "H 2.04 0.48 0.15", "H 1.09 0.87 1.61", "H 0.95 1.86 0.12", "O 1.55 -0.59 -2.43", "O -0.26 1.62 -2.43", "O -1.27 -1.06 -2.43", "O 2.30 2.03 -2.39", "O -2.91 0.96 -2.40", "Al -0.88 -2.58 -3.27", "Al -1.77 2.05 -3.27", "Al 2.68 0.51 -3.27", "O -1.52 0.63 -4.57", "O 0.22 -1.65 -4.57", "O 1.32 1.00 -4.57", "O 0.62 -3.01 -2.39", "Al 1.79 -2.06 -3.55", "Al 0.90 2.56 -3.55", "Al -2.66 -0.52 -3.55", "O -3.86 -1.46 -2.40", "O 0.68 4.06 -2.40", "O 4.21 0.10 -2.40", "O -2.19 3.58 -2.40", "Al 0.01 -0.01 -5.42"]}, "run_times": ["the ground state of a slab in VASP, in PBEsol and then r²SCAN and then HSE06, with its answer to a field (150 atoms): 2,624 s on 16 vCPUs (Intel Xeon).", "a core hole of a slab in VASP, in PBEsol and then r²SCAN and then HSE06, 3 runs (150 atoms): 690 to 850 s each on 16 vCPUs (AMD EPYC)."]}